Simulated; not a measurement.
{"formula": "Ag2BeGeSe4", "space_group": "I-4", "property": "point defect", "of": {"defect": "N on Se's site"}, "method": {"name": "DD-RSH-CAM supercell at one k-point, with the atoms held where r²SCAN left them after a search in PBEsol, and corrected for its size", "program": "VASP 6.6.1, with our DFT code for the band gap and the permittivities, and pydefect 0.10.1 for the correction", "known_error": "Four deep acceptors' levels were 0.4 to 1.2 eV deeper than measured."}, "notes": ["Charges from +1 to −1 were calculated, in a supercell of 48 atoms whose images lie 10.7 Å apart. There, at one mean-value k-point, away from Γ, VASP relaxed six defect structures with PBEsol, and then, with r²SCAN, the best at each charge that the defect held. A relaxation stops, often at its first step in the second functional, once it is predicted to gain under 4 meV more in the first or 8 meV in the second, and that gain is counted. One that runs out of steps may have up to 50 meV left. The size correction (after Kumagai and Oba) uses a static permittivity of 10.4 to 10.8 by axis.", "The remaining notes are on the crystal's structure and ground state.", "r²SCAN puts Cu's and Ag's filled d levels too high, so such a compound's gap is typically 0.6 to 1.1 eV too narrow, and can close."], "caution": "Some of these results are doubtful; see the notes after them.", "structure": {"cell": {"a": 5.937, "c": 10.444}, "sites": [["Ag", "2a", 0, 0, 0], ["Ag", "2c", 0, 0.5, 0.25], ["Be", "2b", 0, 0, 0.5], ["Ge", "2d", 0, 0.5, 0.75], ["Se", "8g", 0.2022, 0.2414, 0.6183]], "relaxed_in": "r²SCAN", "starting_structure": "a calculated one from the Alexandria database"}, "values": {"stable_charges": null, "transition_levels": null}, "ground_state": {"method": "r²SCAN", "program": "our DFT code", "energy_above_hull_meV_per_atom": 8, "magnetic_order": "none"}, "notes_on_the_results": {"notes": ["VASP then ran DD-RSH-CAM on three of the defect's structures and on the perfect cell, with the atoms held. Those are the states that were stable in r²SCAN or might become so, and the hybrid hasn't tested any other charge. The valence-band top is the perfect cell's highest level, moved by r²SCAN's step from its k-point to the true top, and the gap of 2.1 eV is DD-RSH-CAM's by our DFT code. DD-RSH-CAM's share of exact exchange falls from 100% at short range to 12% at long range, which is the inverse of the crystal's electronic permittivity, and is half way between at 0.4 Å.", "Its levels in DD-RSH-CAM aren't settled, since at a charge of 0 a carrier has a wide orbital, which in so small a cell gains up to 0.2 eV too much by exchange with itself.", "Counting from the valence-band top, the study from r²SCAN's energies, in HSE06's gap of 1.7 eV, has (0/−1) shallow, about 0.058 eV from the valence-band top by a hydrogen-like model.", "These further numbers aren't settled. By DD-RSH-CAM's own states, at +1, 0 and −1, (0/−1) lies 0.26 eV above the valence-band top. The energy of so spread a hole depends on the cell. At its one k-point, the perfect crystal's highest filled level lies 0.16 eV below the valence-band top, and the hole gains up to 0.22 eV by exchange with itself."]}, "run_times": {"this_property": ["Our DFT code, r²SCAN DFPT permittivity and Born charges with their ground state (8 atoms, 128 k-points, 432-point k-mesh for the density and further k-points of its own for the field's response): 50 s on 16 vCPUs (AMD EPYC).", "Our DFT code, RPA@r²SCAN dielectric matrix at one q-point with its ground state (8 atoms, 4 k-points, 768 empty bands, 150 eV screening cutoff): 17 s on 16 vCPUs (AMD EPYC).", "Our DFT code, DD-RSH-CAM single point (8 atoms, 75 k-points): 58 s on 16 vCPUs (AMD EPYC).", "Our DFT code, DD-RSH-CAM's screened stand-in single point with band energies (8 atoms, 75 k-points, bands at 3 k-points): 95 s on 16 vCPUs (AMD EPYC).", "Our DFT code, r²SCAN single point (8 atoms, 4×4×4 k-mesh): 5 s on 4 vCPUs (AMD EPYC 9R45).", "Our DFT code, HSE06 single point with band energies (8 atoms, 75 k-points, bands at 3 k-points): 54 s on 16 vCPUs (AMD EPYC).", "Our DFT code, r²SCAN single point with band energies (8 atoms, 5×5×5 k-mesh, bands at 4 k-points): 14 s on 4 vCPUs (AMD EPYC).", "Our DFT code, r²SCAN DFPT Γ-point phonons, permittivity and Born charges with their ground state (8 atoms, 128 k-points, 432-point k-mesh for the density and further k-points of its own for the field's response): 1.7 min on 16 vCPUs (Intel Xeon).", "pydefect, finite-size charge corrections, 9 runs: 2 to 3 s each on 4 vCPUs, summing to 23 s.", "Its runs, timed or not, include those on the perfect crystal, and the semilocal search for the defect's structures."]}}